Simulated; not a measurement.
{"formula": "WSeS", "space_group": "P-3m1", "property": "doping limits", "method": {"name": "r²SCAN+rVV10 supercells of the charged native defects, at one k-point, corrected for their size, and set against HSE06's band edges", "program": "VASP 6.6.1, with our DFT code for the band edges and the permittivity, and pydefect 0.10.1 for the correction", "known_error": "Where two crystals' limits differed by 0.75 eV or more, the one with the lower value had reached the higher measured carrier density in 26 of 26 p-type pairs, mostly against three oxides, and 36 of 47 n-type ones, and in wide gaps the limits can be too hopeful by 0.7 eV or more."}, "notes": ["The limits are from vacancies of W, Se and S; interstitial W, Se and S; the antisites S on W, Se on W, W on S and W on Se. Net charges are in brackets, with any spin. With its electrons paired, each is taken at its usual charges, or, if it has none, at growing charges of both signs, up to one that is too great for it, and beyond 4 only as far as its ions' full charges lead. Unpaired electrons are tried where one of those states has a level for them. A listed state needn't be the defect's stable one anywhere in the gap, and at a high charge may include carriers that the host traps beside it. The supercell has 54 atoms, and its images lie 9.7 Å apart. There, at one mean-value k-point, away from Γ, VASP relaxed 80 defect structures with PBEsol, and then, with r²SCAN+rVV10, each defect's best at each charge that it held. A relaxation stops, often at its first step in the second functional, once it is predicted to gain under 4 meV more in the first or 8 meV in the second, and that gain is counted. One that runs out of steps may have up to 50 meV left. The size correction (after Kumagai and Oba) uses a static permittivity of 5.9 to 14.1 by axis.", "A limit is the Fermi level at which the first of these native defects costs nothing, and says nothing of whether a dopant dissolves or is shallow."], "caution": "Some of these results are doubtful; see the notes after them.", "structure": {"cell": {"a": 3.234, "c": 12.83}, "sites": [["W", "2d", "1/3", "2/3", 0.2402], ["Se", "2d", "1/3", "2/3", 0.6274], ["S", "2d", "1/3", "2/3", 0.879]], "relaxed_in": "r²SCAN+rVV10", "starting_structure": "a calculated one from the Materials Project"}, "values": {"host_band_gap_eV": 1.39, "p_type_limit_above_valence_band_eV": -1.53, "n_type_limit_below_conduction_band_eV": -0.97, "growth_for_these_limits": "the best for each doping"}, "ground_state": {"method": "r²SCAN+rVV10", "program": "our DFT code", "energy_above_hull_meV_per_atom": 11, "magnetic_order": "none"}, "notes_on_the_results": {"notes": ["Aligned by the mean electrostatic potential, HSE06's valence-band top lies 0.21 eV below r²SCAN+rVV10's, and its conduction-band bottom 0.19 eV above r²SCAN+rVV10's, whose gap is 0.99 eV with the supercell's settings. These values leave out spin–orbit coupling, which narrows the ground state's gap by 0.05 eV. The chemical potentials are bounded by the crystal's competing phases, calculated in our DFT code with r²SCAN+rVV10 at 0 K. Any lower form of its own formula is ignored. These energies put the crystal 11 meV per atom above its competing phases of other formulas, which is within the functional's error, so it is taken as level with them, which narrows the chemical potentials' range or fixes them.", "p-type limit: −1.53 eV, counted from the valence-band top into the gap, and so inside the band. Only with the Fermi level there would interstitial W (4+, spin 1) cost nothing. This is with chemical potentials, counted from the elements at 0 K, of −1.84 eV for W, 0.00 eV for Se and −0.45 eV for S, in equilibrium with elemental Se, solid WS₂ from the Materials Project and solid WSe₂ from the Materials Project.", "In that growth, with the Fermi level at the valence-band top, the formation energies, in the order in which the donors would pin it, are 6.10 eV for interstitial W (4+, spin 1), 5.34 eV for interstitial W (3+, spin 3/2), 4.29 eV for Se on W (2+), 5.98 eV for interstitial W (2+, spin 1), 7.43 eV for W on Se (2+), 7.61 eV for W on S (2+), 3.98 eV for Se on W (+, spin 1/2), 4.25 eV for S on W (+, spin 1/2), 6.98 eV for interstitial W (+, spin 1/2), 7.25 eV for W on S (+, spin 1/2) and 7.36 eV for W on Se (+, spin 1/2). Where a defect costs more at a greater charge, by these energies it never takes that charge with the Fermi level in the gap. Interstitial W (4+, spin 1) has 6 S at 2.34 to 2.51 Å.", "n-type limit: −0.97 eV, counted from the conduction-band bottom into the gap, and so inside the band. Only with the Fermi level there would the Se vacancy (2−) and the W vacancy (5−, spin 1/2) cost nothing. This is with chemical potentials, counted from the elements at 0 K, of −0.18 eV for W, −0.83 eV for Se and −1.29 eV for S, in equilibrium with solid WS₂ from the Materials Project and solid WSe₂ from the Materials Project.", "In that growth, with the Fermi level at the conduction-band bottom, the formation energies, in the order in which the acceptors would pin it, are 1.95 eV for the Se vacancy (2−), 4.86 eV for the W vacancy (5−, spin 1/2), 4.49 eV for the W vacancy (4−), 2.34 eV for the S vacancy (2−), 4.28 eV for the W vacancy (3−, spin 1/2), 1.71 eV for the Se vacancy (−, spin 1/2), 3.83 eV for interstitial S (2−), 4.04 eV for interstitial Se (2−), 2.09 eV for the S vacancy (−, spin 1/2), 5.54 eV for Se on W (2−), 5.82 eV for S on W (2−), 6.46 eV for W on S (2−), 4.47 eV for interstitial S (−, spin 1/2), 4.61 eV for interstitial Se (−, spin 1/2), 5.17 eV for W on S (−, spin 3/2), 5.26 eV for W on Se (−, spin 3/2), 5.73 eV for Se on W (−, spin 1/2) and 5.87 eV for S on W (−, spin 1/2). Where a defect costs more at a greater charge, by these energies it never takes that charge with the Fermi level in the gap. Around the Se vacancy (2−), its 3 nearest W (at first 2.52 Å away) move about 0.05 Å inwards.", "The S vacancy (2+), the S vacancy (+), the Se vacancy (2+), the Se vacancy (+), interstitial W (5+), S on W (2+), Se on W (4+), Se on W (3+), W on S (4+), W on S (3+), W on Se (4+) and W on Se (3+) are left out, since each doesn't hold that charge here, and takes electrons from the valence band or from distant atoms. S on W (4−), S on W (3−), Se on W (4−), Se on W (3−), W on S (4−), W on S (3−) and W on Se (2−) are left out, since each doesn't hold that charge here, and gives electrons to the conduction band or to distant atoms. Whether a defect holds a charge was tested only in PBEsol or r²SCAN, so a state that is left out might be held with the Fermi level between r²SCAN's band edge and HSE06's. Both limits lie beyond r²SCAN's own band edges, so such a state could pin the Fermi level sooner. A hole or an electron in a wide orbital that is made of a band's own states is taken to move with that band's edge from r²SCAN to HSE06. The formation energies above include that change, which is 0.21 eV for S on W (+, spin 1/2), 0.43 eV for Se on W (2+), 0.21 eV for Se on W (+, spin 1/2), 0.43 eV for W on S (2+), 0.19 eV for the W vacancy (5−, spin 1/2) and 0.75 eV for W on S (2−). Far inside a band, a charge state that wasn't calculated can form first. So may one that the defect doesn't hold at the band's edge. Such a limit can therefore be too hopeful, by up to about 1 eV.", "The remaining notes are on the crystal's structure and ground state.", "Only estimates put some other structures of this formula higher, so one may still be lower. They rest on stored DFT results in VASP's r²SCAN+rVV10, shifted by a fit to the scale of our DFT code's r²SCAN+rVV10. Only the shift depends on structures that a learned potential relaxed.", "At its size, the gap in r²SCAN+rVV10 is typically 20 to 40% too narrow, by our tests, and can be under half the real one."]}, "run_times": {"this_property": ["Our DFT code, r²SCAN single point, 2 runs (6 atoms): 6 s (98 k-points) and 8 s (432 k-points) on 4 vCPUs (AMD EPYC).", "Our DFT code, r²SCAN single point with band energies, 4 runs (6 atoms): from 5 s (225 k-points, bands at 4 k-points) to 11 s (98 k-points, bands at 96 k-points) on 4 vCPUs (AMD EPYC), summing to 30 s.", "Our DFT code, HSE06 single point with band energies (6 atoms, 225 k-points, bands at 4 k-points): 71 s on 16 vCPUs (Intel Xeon).", "Our DFT code, r²SCAN DFPT Γ-point phonons, permittivity and Born charges with their ground state (6 atoms, 225 k-points, further k-points of its own for the field's response): 32 s on 4 vCPUs (AMD EPYC 9R45).", "pydefect, finite-size charge corrections, 118 runs: 2 to 3 s each on 4 vCPUs (Intel Xeon), summing to 4.0 min.", "Its runs, timed or not, include those on the perfect crystal, and any on an element, but not those behind its hull of competing phases."]}}